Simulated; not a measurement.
{"formula": "TaNb2VSe8", "space_group": "R3m", "property": "Bader charges", "method": {"name": "r²SCAN+rVV10, with Bader's analysis of the density", "program": "our DFT code", "known_error": "In our tests on over 100 crystals, our DFT code's and VASP's mean charges of an element differed by 0.01 e in the median, and by about 0.3 e at most, in perchlorates, where our DFT code's match a calculation with all the electrons."}, "notes": ["Sites are numbered by element in the order of the structure's list, and are given only where an element's atoms differ by 0.05 e or more.", "A Bader charge is not an oxidation state: in a salt it's usually smaller, and in an alloy it also counts how the atoms share the space.", "Our own script averages the atoms' charges, and gives any maximum of the density on a bond between two like atoms of a non-metal or metalloid to those atoms.", "Electrons between the atoms, as in an electride, count as an atom's unless the density has a maximum there.", "The values leave out spin–orbit coupling.", "The remaining notes are on the crystal's structure and ground state.", "Without a U, r²SCAN+rVV10 can turn an insulating sulfide or selenide with moments into a metal, as r²SCAN did GaV₄S₈ in our tests, though most such metals had no gap in HSE06 either.", "r²SCAN+rVV10 can give a metal moments that are too large, or that the real one lacks, and can choose the wrong order."], "caution": "The crystal's structure or ground state is in some doubt; see the notes after the results.", "values": {"mean_charges_e": {"Ta": 1.64, "Nb": 1.52, "V": 1.38, "Se": -0.76}, "charges_of_unlike_sites_e": {"Se1": -0.69, "Se2": -0.69, "Se3": -0.82, "Se4": -0.82, "Se5": -0.76, "Se6": -0.76, "Se7": -0.76, "Se8": -0.76}, "mean_basin_volumes_Å3": {"Ta": 13.9, "Nb": 13.8, "V": 10.3, "Se": 26.5}}, "structure": {"cell": {"a": 3.441, "c": 77.075}, "sites": [["Ta", "3a", 0, 0, 0], ["Nb", "3a", 0, 0, 0.249], ["Nb", "3a", 0, 0, 0.4982], ["V", "3a", 0, 0, 0.7493], ["Se", "3a", 0, 0, 0.0625], ["Se", "3a", 0, 0, 0.1029], ["Se", "3a", 0, 0, 0.3117], ["Se", "3a", 0, 0, 0.355], ["Se", "3a", 0, 0, 0.5606], ["Se", "3a", 0, 0, 0.6042], ["Se", "3a", 0, 0, 0.8098], ["Se", "3a", 0, 0, 0.8533]], "relaxed_in": "r²SCAN+rVV10", "starting_structure": "a calculated one, made by putting other elements into a structure from the Materials Project or the Crystallography Open Database and relaxing it with the learned potential PET-OMat"}, "ground_state": {"method": "r²SCAN+rVV10", "program": "our DFT code", "energy_above_hull_meV_per_atom": 19, "magnetic_order": "ferromagnetic", "kind_of_order_is_decided_in_this_method": false}, "notes_on_the_results": {"notes": ["The remaining notes are on the crystal's structure and ground state.", "The crystal's relaxation moved far from the starting structure.", "The magnetic order is undecided, since the lowest states are too close to rank with confidence."]}, "run_times": {"this_property": ["Our DFT code, r²SCAN+rVV10 single point with Bader charges (12 atoms, 392 k-points, spin-polarised): 94 s on 16 vCPUs (AMD EPYC)."]}}